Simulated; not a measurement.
{"formula": "Mn3Be2Si4", "space_group": "C2/c", "property": "plasma frequency and Fermi velocity", "method": {"name": "r²SCAN", "program": "The DFT code and BoltzTraP2 26.3.1", "known_error": "In our tests on 28 metals, its plasma frequencies missed the measured ones by 13% in the median and were mostly too high, most of all in the magnets Fe and FeSn, at 1.7 and 2.6 times the measured."}, "notes": ["BoltzTraP2 interpolated the bands from 866 irreducible k-points. The sums over the Fermi surface are at 300 K, without spin–orbit coupling. The plasma frequency is Drude's, unscreened. All electrons are taken to have one mean free path λ, which isn't calculated. Correlations that make electrons heavier are left out.", "These are the figures of the magnetic order that is given, and can change much with that order.", "The remaining notes are on the crystal's structure and ground state.", "r²SCAN can give a metal moments that are too large, or that the real one lacks, and can choose the wrong order."], "caution": "Some of these results are doubtful; see the notes after them.", "values": {"plasma_frequency_eV": 0.79, "rms_fermi_velocity_1e5_m_per_s": 1.31, "resistivity_times_mean_free_path_1e-16_ohm_m2": 115, "lowest_plasma_frequency_eV": 0.63, "highest_plasma_frequency_eV": 0.95, "resistivity_times_mean_free_path_along_best_axis_1e-16_ohm_m2": 86.6, "resistivity_times_mean_free_path_along_worst_axis_1e-16_ohm_m2": 172, "spin_polarisation_of_current_percent": -100}, "structure": {"cell": {"a": 11.334, "b": 7.925, "c": 4.263, "beta": 101.16}, "sites": [["Mn", "4e", 0, 0.1233, 0.25], ["Mn", "8f", 0.1644, 0.3761, 0.0834], ["Be", "8f", 0.1044, 0.1251, 0.8073], ["Si", "8f", 0.0586, 0.3672, 0.5354], ["Si", "8f", 0.2132, 0.1189, 0.3535]], "relaxed_in": "r²SCAN", "starting_structure": "a calculated one from the Alexandria database"}, "ground_state": {"method": "r²SCAN", "program": "dft", "energy_above_hull_meV_per_atom": 47, "magnetic_order": "ferrimagnetic", "kind_of_order_is_decided_in_this_method": false}, "notes_on_the_results": {"notes": ["The plasma frequency is 0.95 eV at 4° from the normal to the bc plane, 0.77 along b and 0.63 at 4° from c, with a root mean square of 0.79.", "The resistivity times λ is 86.6 × 10⁻¹⁶ Ω m² at 8° from the normal to the bc plane, 113 along b and 172 at 8° from c, with a harmonic mean of 115.", "The mean plasma frequency is 0.01 eV for the majority spin and 0.79 eV for the minority spin, which add in squares. In these sums the two spins have 0.00 and 0.15 states per eV and atom. With one relaxation time, the current's spin polarisation is 100%, in favour of the minority spin.", "In this method it has few carriers, whose number rests on a slight overlap of the bands, so these figures are only rough.", "The remaining notes are on the crystal's structure and ground state.", "The magnetic order is undecided, since the lowest states are too close to rank with confidence."]}, "run_times": {"this_property": ["r²SCAN single point with band energies, 6 runs (18 atoms, 576 k-points, spin-polarised): from 51 s (bands at 319 k-points) to 3.2 min (bands at 320 k-points) on 16 vCPUs, summing to 14 min.", "BoltzTraP2, band interpolation and Boltzmann transport, 3 runs (18 atoms, 10 bands): from 4 s (118 irreducible k-points) to 8 s (866 irreducible k-points) on 4 vCPUs (AMD EPYC), summing to 17 s.", "Together these used 3.7 vCPU-hours."]}}